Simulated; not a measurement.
{"formula": "Ca2SnTe3", "space_group": "Immm", "property": "infrared spectrum", "method": {"name": "r²SCAN+rVV10, from the harmonic vibrations at Γ and the Born charges, with the response to a field in r²SCAN", "program": "dft", "known_error": "In our tests of r²SCAN on 200 measured infrared and Raman lines of 41 crystals, half of the frequencies were within 1.6% and nine in ten within 7%, soft ones worst, but no intensity was compared with a measurement."}, "notes": ["By symmetry, the optical modes are 2Ag + 2B2g + 2B3g, seen in Raman spectra alone; and 3B1u + 3B2u + 3B3u, seen in infrared spectra alone.", "Only a few kinds of bond are examined in naming a mode's motion, so it may also stretch others.", "The lines are at their harmonic, transverse frequencies. Stability away from Γ wasn't calculated. Intensities are areas, averaged over directions and for a mole of the formula as it's written. A relative one has the largest as 100, and is null where symmetry forbids the line. Brackets give the direction of the field that is absorbed. Only the main shares of the kinetic energy are given.", "The values leave out spin–orbit coupling.", "The remaining notes are on the crystal's structure and ground state.", "The gap in r²SCAN+rVV10 is typically 20 to 30% too narrow, by our tests."], "structure": {"cell": {"a": 4.493, "b": 6.347, "c": 13.545}, "sites": [["Ca", "4i", 0, 0, 0.3342], ["Sn", "2a", 0, 0, 0], ["Te", "2d", 0.5, 0, 0.5], ["Te", "4j", 0.5, 0, 0.1673]], "relaxed_in": "r²SCAN+rVV10", "starting_structure": "a calculated one from the Alexandria database"}, "values": {"infrared_active_lines": 9, "strongest_line_cm-1": 50, "its_intensity_km_per_mol": 626, "total_intensity_km_per_mol": 2256, "highest_polar_longitudinal_frequency_cm-1": 208, "lines": [{"frequency_cm-1": 50, "symmetry": "B2u (∥ b)", "relative_intensity": 100, "raman_active": false, "kinetic_energy": "Sn 65%, Te 35%"}, {"frequency_cm-1": 53, "symmetry": "B3u (∥ a)", "relative_intensity": 38, "raman_active": false, "kinetic_energy": "Sn 80%, Te 17%"}, {"frequency_cm-1": 59, "symmetry": "B2u (∥ b)", "relative_intensity": 2, "raman_active": false, "kinetic_energy": "Te 76%, Sn 15%"}, {"frequency_cm-1": 70, "symmetry": "B3g", "relative_intensity": null, "raman_active": true, "kinetic_energy": "Te 80%, Ca 20%"}, {"frequency_cm-1": 83, "symmetry": "B3u (∥ a)", "relative_intensity": 7, "raman_active": false, "kinetic_energy": "Te 96%"}, {"frequency_cm-1": 89, "symmetry": "B2g", "relative_intensity": null, "raman_active": true, "kinetic_energy": "Te 89%"}, {"frequency_cm-1": 97, "symmetry": "B1u (∥ c)", "relative_intensity": 38, "raman_active": false, "kinetic_energy": "Sn 77%, Te 23%"}, {"frequency_cm-1": 100, "symmetry": "B1u (∥ c)", "relative_intensity": 7, "raman_active": false, "kinetic_energy": "Te 96%"}, {"frequency_cm-1": 102, "symmetry": "Ag", "relative_intensity": null, "raman_active": true, "kinetic_energy": "Te 96%"}, {"frequency_cm-1": 150, "symmetry": "B2g", "relative_intensity": null, "raman_active": true, "kinetic_energy": "Ca 89%", "motion": "stretches Ca–Te"}, {"frequency_cm-1": 159, "symmetry": "B3u (∥ a)", "relative_intensity": 63, "raman_active": false, "kinetic_energy": "Ca 79%, Te 21%", "motion": "stretches Ca–Te"}, {"frequency_cm-1": 168, "symmetry": "B2u (∥ b)", "relative_intensity": 48, "raman_active": false, "kinetic_energy": "Ca 77%, Te 23%", "motion": "stretches Ca–Te"}, {"frequency_cm-1": 169, "symmetry": "B1u (∥ c)", "relative_intensity": 57, "raman_active": false, "kinetic_energy": "Ca 82%, Te 15%", "motion": "stretches Ca–Te"}, {"frequency_cm-1": 173, "symmetry": "B3g", "relative_intensity": null, "raman_active": true, "kinetic_energy": "Ca 80%, Te 20%", "motion": "stretches Ca–Te"}, {"frequency_cm-1": 182, "symmetry": "Ag", "relative_intensity": null, "raman_active": true, "kinetic_energy": "Ca 96%", "motion": "stretches Ca–Te"}]}, "ground_state": {"method": "r²SCAN+rVV10", "program": "dft", "energy_above_hull_meV_per_atom": 27, "magnetic_order": "none"}, "notes_on_the_results": {"notes": ["The Born charges, as means over directions and each element's atoms, are 2.32 for Ca, 4.97 for Sn and −3.21 for Te. A line's dipole needn't follow from the mean Born charges, since their principal values run from 3.58 to 6.58 for Sn and from −6.38 to −2.14 for Te."]}, "run_times": {"this_property": ["r²SCAN+rVV10 finite-difference Γ-point phonons with their ground state (6 atoms, 135 k-points): 97 s on 16 vCPUs (Intel Xeon).", "r²SCAN DFPT permittivity and Born charges with their ground state (6 atoms, 135 k-points, 540-point k-mesh for the density and further k-points of its own for the field's response): 52 s on 16 vCPUs (AMD EPYC).", "Together these used 40 vCPU-minutes."]}}